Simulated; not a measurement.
{"formula": "Cs2SnSe3", "space_group": "C2/m", "property": "dielectric response", "method": {"name": "r²SCAN perturbation theory for the field, and r²SCAN+rVV10 finite displacements for the vibrations, at 0 K", "program": "dft", "known_error": "In our tests against measurements, in r²SCAN, electronic permittivities of main-group and closed-shell compounds were typically 4% too high (65 crystals), and static ones under 20 were 4% off (85, mostly measured at room temperature)."}, "notes": ["The indices and the reflectance, at normal incidence, hold well below the gap and above the vibrations, and the polarisability is by Clausius and Mossotti's relation. A single permittivity is a mean over directions, and the single index and the reflectance follow from the mean electronic permittivity. The principal indices are listed lowest first, and the birefringence is their spread.", "Tensors have x along a and y in the plane of a and b, and a Born tensor is that of the atom at its site's listed position, with a row for each direction of the field. An element's sites are numbered in the structure's order.", "The listed frequencies are harmonic, at Γ and transverse, with each degenerate set given once. Stability away from Γ wasn't calculated.", "The values leave out spin–orbit coupling.", "The remaining notes are on the crystal's structure and ground state.", "The gap in r²SCAN+rVV10 is typically 20 to 30% too narrow, by our tests."], "caution": "Some of these results are doubtful; see the notes after them.", "values": {"static_permittivity": 7.39, "electronic_permittivity": 4.01, "ionic_permittivity": 3.38, "refractive_index": 2.0, "principal_refractive_indices": [1.927, 2.003, 2.076], "birefringence": 0.149, "reflectance_below_the_gap": 0.112, "electronic_polarisability_Å3_per_formula_unit": 28.2, "static_permittivity_tensor": [[8.23, 0, 0.1], [0, 6.61, 0], [0.1, 0, 7.35]], "electronic_permittivity_tensor": [[4.04, 0, 0.08], [0, 3.71, 0], [0.08, 0, 4.29]], "born_charges_e": [{"site": "Cs1", "mean": 1.3, "tensor": [[1.17, 0, 0.31], [0, 1.33, 0], [0.17, 0, 1.41]]}, {"site": "Cs2", "mean": 1.3, "tensor": [[1.32, 0, -0.18], [0, 1.27, 0], [-0.05, 0, 1.32]]}, {"site": "Sn", "mean": 2.46, "tensor": [[2.58, 0, 0.24], [0, 1.48, 0], [0.3, 0, 3.32]]}, {"site": "Se1", "mean": -1.7, "tensor": [[-1.14, 0, -0.5], [0, -1.72, 0], [-0.52, 0, -2.25]]}, {"site": "Se2", "mean": -1.7, "tensor": [[-2.35, 0, -0.12], [0, -1.17, 0], [-0.3, 0, -1.57]]}, {"site": "Se3", "mean": -1.66, "tensor": [[-1.57, 0, 0.25], [0, -1.18, 0], [0.4, 0, -2.24]]}], "infrared_active_frequencies_cm-1": [34, 36, 53, 56, 58, 70, 76, 77, 86, 103, 107, 186, 218, 227, 269], "permittivity_that_each_adds": [0.03, 0.89, 0.05, 0.01, 0.56, 0.22, 0.03, 0.31, 0.26, 0.4, 0.09, 0.13, 0.09, 0.2, 0.14], "other_optical_frequencies_cm-1": [15, 34, 34, 41, 53, 55, 59, 63, 72, 81, 91, 94, 97, 119, 169, 199, 252, 268], "highest_polar_longitudinal_frequency_cm-1": 283}, "structure": {"cell": {"a": 14.515, "b": 7.469, "c": 10.479, "beta": 123.91}, "sites": [["Cs", "4i", 0.0863, 0, 0.3662], ["Cs", "4i", 0.3054, 0, 0.1792], ["Sn", "4i", 0.3794, 0, 0.8106], ["Se", "4g", 0, 0.2424, 0], ["Se", "4i", 0.1948, 0, 0.7707], ["Se", "4i", 0.3901, 0, 0.5834]], "relaxed_in": "r²SCAN+rVV10", "starting_structure": "a measured one from the Crystallography Open Database"}, "ground_state": {"method": "r²SCAN+rVV10", "program": "dft", "energy_above_hull_meV_per_atom": 0, "magnetic_order": "none"}, "notes_on_the_results": {"notes": ["Of the 3.38 that the ions add to the mean permittivity, 0.89 comes from the vibration at 36 cm⁻¹ (kinetic energy 50% Se and 45% Cs), 0.56 from that at 58 cm⁻¹ (48% Cs, 30% Se and 23% Sn) and 0.40 from that at 103 cm⁻¹ (83% Se). The polar vibrations' mean frequency, weighted by what each adds and taken over inverse squares, is 56 cm⁻¹.", "The lowest optical vibration's kinetic energy is 59% Se and 36% Cs, and the highest one's 50% Se and 50% Sn.", "The lowest frequency is too near zero to tell whether the crystal would distort, since for such a vibration a real one under 20 cm⁻¹ can't be told from an imaginary one.", "The structure's symmetry forbids piezoelectricity."]}, "run_times": {"this_property": ["r²SCAN+rVV10 finite-difference Γ-point phonons with their ground state (12 atoms, 36 k-points): 93 s on 16 vCPUs (AMD EPYC).", "r²SCAN DFPT permittivity and Born charges with their ground state (12 atoms, 36 k-points, further k-points of its own for the field's response): 4.4 min on 4 vCPUs (Intel Xeon 6975P-C).", "Together these used 42 vCPU-minutes."]}}